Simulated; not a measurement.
{"material": "amorphous SiO₂/largely crystalline HfO₂ with an oxide layer of 50% Ac and 50% Ce, at 3.6×10¹⁴ cations/cm²", "family": "thinner and thicker dipole layers between amorphous silica and largely crystalline hafnia", "design": {"dopant": "Ce", "codopant": "Ac", "share": 50, "cations": 4}, "added_cations_1e14_per_cm2": {"Ac": 1.81, "Ce": 1.81}, "method": "Learned potentials made this structure. NEP89 quenched the two films, and PET-MAD relaxed them, and then, with every mass set to 25 u, melted the middle of the stack at 5000 K, held it at 3200 K for 4.5 ps, cooled it to 1400 K in 9 ps and then to 100 K, and relaxed it. r²SCAN at 500 eV (PAW, Γ point, dipole correction) then relaxed it for up to 12 steps, towards 0.12 eV/Å. Atoms tagged 0 stayed where the potentials put them, and those tagged 2 moved as one body. The undoped stacks' and crystalline oxides' values were calculated beforehand in the DFT code, with the same PAW files. A threshold shift is the vacuum step of a blank, which is the same stack with a layer of HfO₂, less this stack's. The blank's layer has as many cations as this one. What HSE06 adds to the blank is taken from a blank with eight. No cell was tested for whether bonds still join the silica to the hafnia.", "check_against_measurements": "At this dose the method failed its check. With La, Al and Y, mean shifts from the blank were 0.165 V off, where predicting no shift gives 0.166, though the three came out in the measured order. From the stack with no layer, which wasn't the check's zero, they were 0.05 V off. The measured values were interpolated or scaled from other doses, and the other elements and quantities are unchecked at this one. No measured shift was compared for Ac. No measured shift was compared for Ce.", "limits": "There is no silicon channel, gate metal or fixed charge, and the layer was put at the interface by hand. The potentials have no explicit long-range electrostatics. PET-MAD's energies favour large dipoles more than r²SCAN's do, so it probably exaggerates differences between layers. The slab's free faces can set its gap. The melt's height is fixed by an assumed volume for each oxide, which the added thickness mostly repeats.", "note": "This is one small glass. Its step scatters from glass to glass by 0.6 to 1.2 V, depending on the layer, so only the mean of many is a prediction. A state's shares are as the DFT code divides it among the atoms, and another division would give other shares.", "zero_of_the_shifts": "The blank only adds HfO₂ to HfO₂, which should shift nothing, yet its vacuum step lies 0.21 ± 0.05 V from that of the stack with no layer, for an unknown cause. So the zero of these shifts is unsure by about that much, and those from the blank were mostly more negative than the measured ones.", "threshold_shift_of_all_cells_V": {"mean": -0.385, "standard_error": 0.079, "cells": 124, "mean_from_the_stack_with_no_layer": -0.179}, "r2SCAN": {"vacuum_step_hafnia_less_silica_eV": -1.328, "slab_gap_eV": 1.331, "highest_filled_state_shares": {"Si": 0.02, "O": 0.9, "Hf": 0.01, "Ac": 0.03, "Ce": 0.05}, "lowest_empty_state_shares": {"Si": 0.0, "O": 0.05, "Hf": 0.0, "Ac": 0.0, "Ce": 0.95}, "threshold_shift_V": -0.216, "largest_force_left_eV_per_angstrom": 0.451, "dopants": {"Ac": {"effective_coordination_number": 5.03, "oxygen_bond_angstrom": 2.465, "share_of_its_oxygens_on_Si": 0.55, "share_of_its_oxygens_on_Hf": 0.64}, "Ce": {"effective_coordination_number": 6.28, "oxygen_bond_angstrom": 2.301, "share_of_its_oxygens_on_Si": 0.54, "share_of_its_oxygens_on_Hf": 0.54}}, "Si_O_Si_bridges": 41, "oxygens_on_one_Si": 14, "O_O_bonds": 0}, "structure_from_the_learned_potentials": {"cell_angstrom": [10.5, 10.5, 28.0], "elements": "Si O Si Si Si O O O O Si O O Si O O O O O Si O O Si O O Si Si O Si O Si O O O O Si O O Si O Si O O O Si Si O Si Si Si O Si O O O Si O O O O O O O O Si O O O O O Si O O O Hf Hf Hf Hf Hf Hf O Hf O Hf O O O O O Hf Hf O O O O Hf O O O Hf O O O O O Hf O O O O Hf Hf Hf Hf O O O O O O O O Hf O Hf O O O Hf O O O O Hf O O O O Hf O Hf O O Hf O O Ac O O Ce O Ce O O O Ac", "tags": "11110110001110111110001100100110001001000111100100111100011001000011011112122121111121212221122221111212121121221211221111211221112211222222122211111111111", "positions_angstrom": [[0.222, 8.405, 11.266], [1.806, 8.069, 10.657], [6.184, 3.203, 13.862], [2.146, 7.057, 9.395], [8.864, 7.868, 6.337], [0.7, 4.844, 12.075], [1.713, 3.622, 14.106], [5.533, 2.681, 6.674], [7.373, 4.471, 6.034], [2.384, 2.802, 8.89], [5.95, 9.74, 12.22], [9.468, 4.243, 10.217], [4.45, 4.437, 11.763], [10.433, 10.126, 8.565], [4.418, 9.656, 10.103], [8.991, 1.251, 9.812], [9.472, 7.827, 10.316], [3.249, 1.582, 9.644], [8.066, 7.532, 9.461], [9.747, 3.645, 5.385], [7.304, 3.575, 8.478], [9.928, 2.061, 5.765], [4.37, 6.465, 14.651], [10.15, 6.107, 17.063], [4.35, 5.27, 8.794], [6.373, 3.944, 7.185], [3.371, 5.403, 12.524], [0.784, 9.171, 7.553], [3.167, 4.187, 8.675], [0.789, 4.928, 13.7], [1.271, 5.72, 9.712], [6.188, 0.344, 5.655], [8.029, 0.079, 7.501], [1.421, 7.861, 8.238], [0.533, 4.511, 10.519], [2.064, 2.247, 7.426], [4.922, 0.519, 8.008], [6.484, 0.748, 11.974], [10.311, 8.581, 6.416], [8.949, 4.845, 6.167], [3.718, 6.763, 8.874], [5.114, 9.128, 18.508], [7.609, 3.594, 14.462], [8.472, 4.611, 9.015], [4.621, 0.677, 9.582], [1.906, 10.106, 6.87], [2.13, 1.106, 6.293], [9.495, 0.863, 11.327], [5.07, 1.144, 6.508], [5.334, 5.141, 7.526], [5.454, 8.753, 11.013], [4.565, 7.629, 11.719], [5.831, 1.256, 10.536], [7.726, 5.952, 9.517], [7.746, 10.481, 5.895], [3.649, 1.097, 5.71], [9.071, 6.394, 5.662], [4.965, 4.932, 10.284], [6.074, 1.74, 13.179], [9.815, 1.931, 7.394], [0.899, 1.515, 5.294], [0.575, 7.838, 12.724], [9.45, 4.824, 7.724], [9.256, 0.728, 8.333], [8.181, 7.773, 7.822], [7.981, 8.925, 5.455], [3.747, 3.006, 11.842], [8.08, 0.596, 12.04], [8.751, 1.072, 5.178], [3.14, 10.271, 15.083], [6.781, 8.297, 10.126], [1.235, 3.125, 9.973], [4.56, 10.401, 15.866], [7.001, 9.111, 22.393], [8.638, 4.706, 15.753], [8.751, 6.527, 21.294], [5.248, 1.275, 21.292], [3.464, 4.731, 14.755], [5.248, 6.524, 21.295], [8.748, 3.711, 19.051], [6.914, 4.943, 18.665], [8.78, 9.004, 19.123], [8.719, 2.202, 17.682], [5.057, 3.191, 15.114], [1.747, 10.406, 22.762], [10.016, 3.568, 16.754], [0.004, 5.118, 20.815], [1.623, 6.225, 19.081], [10.5, 9.114, 22.394], [1.748, 6.525, 21.298], [10.496, 10.368, 20.81], [1.686, 1.033, 19.137], [1.597, 3.696, 18.666], [3.497, 10.363, 20.808], [10.5, 3.861, 22.396], [7.0, 2.388, 21.004], [1.747, 2.712, 22.819], [7.444, 6.074, 16.848], [8.749, 7.627, 17.663], [7.317, 8.842, 17.044], [2.134, 1.034, 15.367], [8.75, 7.962, 22.821], [3.528, 1.588, 17.53], [5.248, 10.404, 22.764], [6.954, 10.088, 18.688], [0.0, 7.644, 21.004], [3.496, 6.544, 17.268], [1.755, 6.047, 14.498], [8.747, 10.404, 22.768], [3.58, 10.423, 18.749], [8.75, 1.276, 21.293], [3.5, 9.111, 22.392], [0.092, 10.14, 18.676], [1.749, 7.965, 22.822], [5.387, 1.081, 19.144], [3.173, 10.029, 13.454], [7.001, 10.361, 20.808], [3.498, 7.637, 21.006], [2.003, 9.142, 18.383], [8.749, 0.957, 19.212], [7.059, 1.031, 17.181], [5.41, 2.242, 17.074], [10.499, 2.396, 21.001], [1.704, 2.288, 17.156], [2.672, 8.716, 15.498], [7.0, 7.638, 21.005], [8.746, 5.154, 22.765], [3.436, 5.037, 18.567], [10.449, 1.111, 17.261], [8.654, 6.258, 19.192], [5.249, 2.712, 22.818], [3.495, 5.111, 20.812], [10.45, 4.86, 18.715], [5.309, 6.133, 19.148], [6.997, 5.112, 20.81], [3.498, 2.388, 21.004], [5.247, 5.153, 22.768], [3.498, 3.86, 22.395], [8.751, 2.712, 22.821], [1.746, 1.277, 21.29], [2.92, 4.047, 16.596], [5.25, 7.963, 22.818], [6.999, 3.86, 22.393], [1.749, 5.155, 22.775], [10.475, 10.02, 11.331], [5.25, 7.987, 16.281], [5.121, 3.768, 18.359], [5.723, 4.359, 12.815], [2.869, 7.606, 13.044], [7.232, 3.535, 17.047], [1.571, 7.452, 16.94], [10.319, 8.776, 17.091], [9.826, 5.16, 14.284], [10.353, 1.95, 12.078], [2.081, 1.636, 12.609]]}, "structure_after_r2SCAN": {"cell_angstrom": [10.5, 10.5, 28.0], "elements": "Si O Si Si Si O O O O Si O O Si O O O O O Si O O Si O O Si Si O Si O Si O O O O Si O O Si O Si O O O Si Si O Si Si Si O Si O O O Si O O O O O O O O Si O O O O O Si O O O Hf Hf Hf Hf Hf Hf O Hf O Hf O O O O O Hf Hf O O O O Hf O O O Hf O O O O O Hf O O O O Hf Hf Hf Hf O O O O O O O O Hf O Hf O O O Hf O O O O Hf O O O O Hf O Hf O O Hf O O Ac O O Ce O Ce O O O Ac", "tags": "11110110001110111110001100100110001001000111100100111100011001000011011112122121111121212221122221111212121121221211221111211221112211222222122211111111111", "positions_angstrom": [[0.173, 8.41, 11.266], [1.758, 8.036, 10.656], [6.025, 3.121, 13.724], [2.137, 7.042, 9.382], [8.864, 7.868, 6.337], [0.629, 4.915, 12.005], [1.621, 3.544, 13.974], [5.533, 2.681, 6.674], [7.373, 4.471, 6.034], [2.384, 2.802, 8.89], [5.927, 9.669, 12.139], [9.454, 4.209, 10.19], [4.378, 4.387, 11.697], [10.433, 10.126, 8.565], [4.354, 9.627, 10.068], [8.988, 1.25, 9.81], [9.433, 7.861, 10.298], [3.212, 1.549, 9.627], [8.046, 7.532, 9.442], [9.747, 3.645, 5.385], [7.304, 3.575, 8.478], [9.928, 2.061, 5.765], [4.19, 6.33, 14.449], [10.019, 5.75, 16.884], [4.35, 5.27, 8.794], [6.373, 3.944, 7.185], [3.237, 5.342, 12.361], [0.784, 9.171, 7.553], [3.167, 4.187, 8.675], [0.658, 4.825, 13.615], [1.249, 5.705, 9.65], [6.188, 0.344, 5.655], [8.029, 0.079, 7.501], [1.421, 7.861, 8.238], [0.513, 4.503, 10.47], [2.064, 2.247, 7.426], [4.922, 0.519, 8.008], [6.446, 0.68, 11.91], [10.311, 8.581, 6.416], [8.949, 4.845, 6.167], [3.718, 6.763, 8.874], [4.917, 8.721, 18.254], [7.5, 3.374, 14.276], [8.462, 4.609, 9.008], [4.584, 0.647, 9.562], [1.906, 10.106, 6.87], [2.13, 1.106, 6.293], [9.459, 0.872, 11.335], [5.07, 1.144, 6.508], [5.334, 5.141, 7.526], [5.41, 8.7, 10.934], [4.548, 7.55, 11.606], [5.824, 1.204, 10.473], [7.728, 5.95, 9.516], [7.746, 10.481, 5.895], [3.649, 1.097, 5.71], [9.071, 6.394, 5.662], [4.972, 4.894, 10.253], [5.921, 1.646, 13.081], [9.815, 1.931, 7.394], [0.899, 1.515, 5.294], [0.48, 7.804, 12.708], [9.45, 4.824, 7.724], [9.256, 0.728, 8.333], [8.181, 7.773, 7.822], [7.981, 8.925, 5.455], [3.698, 2.95, 11.79], [8.04, 0.56, 12.025], [8.751, 1.072, 5.178], [3.142, 10.147, 14.993], [6.742, 8.298, 10.044], [1.224, 3.11, 9.966], [4.592, 10.631, 15.554], [6.8, 8.671, 22.168], [8.521, 4.378, 15.603], [8.55, 6.087, 21.069], [5.047, 0.836, 21.067], [3.243, 4.579, 14.83], [5.048, 6.085, 21.07], [8.562, 3.302, 18.839], [6.698, 4.492, 18.44], [8.608, 8.579, 18.946], [8.537, 1.812, 17.46], [4.902, 3.137, 14.964], [1.547, 9.966, 22.538], [9.881, 3.198, 16.589], [-0.197, 4.679, 20.59], [1.476, 5.833, 18.813], [10.299, 8.674, 22.169], [1.548, 6.086, 21.074], [10.295, 9.928, 20.585], [1.469, 0.599, 18.927], [1.414, 3.28, 18.55], [3.296, 9.923, 20.583], [10.299, 3.422, 22.171], [6.8, 1.948, 20.779], [1.546, 2.272, 22.594], [7.26, 5.709, 16.663], [8.597, 7.24, 17.482], [7.202, 8.495, 16.843], [2.017, 0.832, 15.18], [8.55, 7.523, 22.596], [3.329, 1.159, 17.419], [5.048, 9.964, 22.54], [6.772, 9.71, 18.472], [-0.2, 7.204, 20.779], [3.291, 5.883, 16.797], [1.572, 5.942, 14.471], [8.546, 9.965, 22.544], [3.372, 9.976, 18.542], [8.55, 0.836, 21.069], [3.299, 8.672, 22.167], [-0.125, 9.741, 18.475], [1.548, 7.526, 22.598], [5.187, 0.619, 18.948], [3.1, 9.752, 13.408], [6.8, 9.922, 20.583], [3.298, 7.198, 20.782], [1.746, 8.674, 18.341], [8.547, 0.541, 18.987], [6.887, 0.653, 16.989], [5.197, 1.768, 16.742], [10.298, 1.956, 20.776], [1.509, 1.858, 17.004], [2.841, 8.702, 15.754], [6.8, 7.198, 20.78], [8.546, 4.714, 22.541], [3.238, 4.515, 18.333], [10.242, 0.695, 17.042], [8.474, 5.837, 18.978], [5.049, 2.272, 22.593], [3.295, 4.671, 20.587], [10.277, 4.452, 18.504], [5.095, 5.726, 18.871], [6.796, 4.672, 20.585], [3.298, 1.949, 20.78], [5.046, 4.713, 22.543], [3.297, 3.42, 22.171], [8.55, 2.273, 22.596], [1.546, 0.838, 21.065], [2.695, 3.533, 16.47], [5.049, 7.523, 22.594], [6.799, 3.42, 22.169], [1.548, 4.715, 22.55], [10.472, 10.039, 11.342], [5.192, 7.44, 16.215], [4.922, 3.33, 18.132], [5.668, 4.334, 12.716], [2.828, 7.45, 12.93], [7.067, 3.15, 16.82], [1.437, 7.134, 16.794], [10.169, 8.389, 16.88], [9.676, 4.97, 14.161], [10.284, 1.971, 12.105], [2.034, 1.473, 12.497]]}, "run_times": ["melt and quench of 2 cells with the learned potential PET-MAD, 64 runs (155 atoms): 1,849 to 4,348 s each on 4 vCPUs (AMD EPYC, Intel Xeon).", "r²SCAN relaxation, 128 runs (155 atoms): 403 to 8,822 s each on 16 vCPUs (AMD EPYC, Intel Xeon).", "HSE06 single point, 4 runs (155 atoms): 722 to 1,228 s each on 16 vCPUs (AMD EPYC, Intel Xeon)."]}